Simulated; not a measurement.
{"formula": "HfZr5Zn6", "space_group": "Cmmm", "property": "orbital make-up of the electronic states", "method": {"name": "r²SCAN, with Löwdin's projections of the states", "program": "our DFT code", "known_error": "In our tests on 61 crystals, our DFT code and VASP agreed within 0.05 eV on a centre and 1 point on a share nine times in ten, but another choice of orbitals often changes a share by 10 to 60% of itself, and typically moves a centre by 0.1 eV, or by 0.3 for an early metal's d and 0.7 for a metal's p."}, "notes": ["Our DFT code projects the states on free atoms' orbitals, made orthogonal by Löwdin's method, and our own script averages over energy, so counts and shares are approximate.", "A shell's centre is the mean energy of the middle 80% of its filled states, over all its element's atoms, and its marks are the means around their 10% and 90% points. Its count includes its share of the bonds, so a formally empty shell has one too.", "In our tests against measurement (in arXiv:1505.05245 and arXiv:2007.11150), r²SCAN put the d states of Zn and Cd 1.6 to 3.2 eV too high.", "Energies are from the Fermi level, and states are counted down to −17 eV. A shell may have gaps between its marks, so its centre is a mean and needn't be a level. Weight in a distant band can pull a mark far out, and the centre too.", "Densities of states are of both spins, and are converged to about 5%, except beside narrow peaks and in dips. Those at the Fermi level are averaged over about 0.1 eV, so beside a steep edge they take in its tail.", "The rest of the states lies in shells that aren't named, such as most elements' outer s, or in no orbital, as between the atoms. Most metals' empty p shells aren't projected on, so their neighbours' counts and shares take in part of that weight.", "These states are calculated without spin–orbit coupling, which would split Hf 5d."], "structure": {"cell": {"a": 4.688, "b": 14.06, "c": 6.636}, "sites": [["Hf", "2a", 0, 0, 0], ["Zr", "2d", 0, 0, 0.5], ["Zr", "4i", 0, 0.3339, 0], ["Zr", "4j", 0, 0.332, 0.5], ["Zn", "4l", 0, 0.5, 0.2485], ["Zn", "8n", 0, 0.1653, 0.247]], "relaxed_in": "r²SCAN", "starting_structure": "a calculated one from the Alexandria database"}, "values": {"filled_shells": {"Hf 5d": {"electrons_per_atom": 3.5, "centre_eV": -1.89, "lower_mark_eV": -5.2, "upper_mark_eV": -0.4}, "Zr 4d": {"electrons_per_atom": 3.5, "centre_eV": -1.74, "lower_mark_eV": -5.0, "upper_mark_eV": -0.4}, "Zn 3d": {"electrons_per_atom": 9.9, "centre_eV": -7.32, "lower_mark_eV": -7.5, "upper_mark_eV": -7.1}}, "states_at_the_fermi_level_per_eV_per_atom": 0.16, "mean_states_per_eV_per_atom_in_ranges_from_the_fermi_level": {"−1.5 to 0 eV": 0.75, "−0.3 to 0 eV": 0.38, "0 to 0.3 eV": 0.18, "0 to 1.5 eV": 0.65}, "shares_at_the_fermi_level_percent": {"Zr 4d": 64, "Hf 5d": 12, "Zn 3d": 1, "the rest": 23}, "states_at_the_fermi_level_per_eV_per_atom_of_its_element": {"Hf 5d": 0.23, "Zr 4d": 0.25, "Zn 3d": 0.004}}, "ground_state": {"method": "r²SCAN", "program": "our DFT code", "energy_above_hull_meV_per_atom": 6, "magnetic_order": "none"}, "notes_on_the_results": {"notes": ["Within 1.5 eV of the Fermi level the density of states, per eV and atom and averaged over about 0.1 eV, is highest (1.32) at −0.60 eV. It stays above half of that from −0.97 to −0.28 eV. Within 1.5 eV of the Fermi level it is lowest (0.13) at +0.10 eV."]}, "run_times": {"this_property": ["Our DFT code, r²SCAN single point with density of states (12 atoms, 384 k-points, 2,250-point k-mesh for the density of states): 52 s on 16 vCPUs (AMD EPYC)."]}}